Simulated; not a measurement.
{"formula": "CsFe(SO4)2", "space_group": "P-3", "property": "magnetic ground state among collinear orders", "method": {"name": "r²SCAN+U (U = 2.5 eV on Fe)", "program": "dft", "known_error": "On oxides and halides with a U in our tests, it told rightly whether a magnet has a net moment or is an antiferromagnet in 158 of 184, missed measured ordered moments by 0.3 μB on average, and gave an order to 10 of 11 that really have none. Its competing phases and elements may have used one too. Put on one zero, their energies agreed within 0.13 meV per atom in nine of ten, but about one magnetic run in fifty ended in another state."}, "notes": ["The moments are spins alone, and a site's is that within a sphere whose radius is about 0.4 of its atom's shortest bond.", "A label such as O2 counts that element's sites, in the structure's order.", "In our tests on oxides, the gap in r²SCAN with a U missed measured ones by 0.5 eV on average, and was about as often too wide as too narrow.", "The nearest spins form triangles, whose three spins can't all be opposed. So a non-collinear order, which this search leaves out, may be lower."], "caution": "Some of these results are doubtful; see the notes after them.", "structure": {"cell": {"a": 4.914, "c": 8.817}, "sites": [["Cs", "1a", 0, 0, 0], ["Fe", "1b", 0, 0, 0.5], ["S", "2d", "1/3", "2/3", 0.3095], ["O", "2d", "1/3", "2/3", 0.1446], ["O", "6g", 0.0753, 0.3609, 0.3661]], "relaxed_in": "r²SCAN+U (U = 2.5 eV on Fe)", "starting_structure": "a calculated one from the Materials Project"}, "values": {"magnetic_order": "antiferromagnetic", "kind_of_order_is_decided_in_this_method": true, "net_moment_μB_per_formula_unit": 0.0, "site_moments_μB": {"Fe": [4.08, -4.08], "O2": [0.06, -0.06]}, "list_of_orders": [{"order": "the ground state's order (spins opposed in 2/3 of the Fe–Fe pairs at 4.91 Å and all at 8.82 Å)", "energy_meV_per_magnetic_atom": -4.7}, {"order": "spins opposed in 2/3 of the Fe–Fe pairs at 4.91 Å and none at 8.82 Å", "energy_meV_per_magnetic_atom": -4.7}, {"order": "spins opposed in none of the Fe–Fe pairs at 4.91 Å and all at 8.82 Å", "energy_meV_per_magnetic_atom": 0.0}, {"order": "parallel spins", "energy_meV_per_magnetic_atom": 0}]}, "measured": ["The measured magnetic order is antiferromagnetic, in a 120° helical pattern, at 1.3 K, by neutron diffraction, on a powder (Serrano-González et al., Journal of Applied Physics, 1998).", "A real order can be non-collinear, or repeat over a longer distance than any of the few arrangements that are calculated."], "ground_state": {"method": "r²SCAN+U", "program": "dft", "energy_above_hull_meV_per_atom": 0}, "notes_on_the_results": {"notes": ["By their coarse meshes of k-points, the list's energies can be several meV off.", "Spins are opposed in 2/3 of the Fe–Fe pairs at 4.91 Å. The spins form alternating (011) layers, 3.8 Å apart.", "This is the lowest state found from five collinear starts. The list's distances and energies, per Fe, are from rougher runs with fewer k-points, on the structure relaxed from parallel spins. With the full k-points, and relaxed only where that promised a gain, this state lies 4.7 meV per Fe below parallel spins. Relaxing this order promised next to no gain, so its structure is the one to which the parallel start relaxed. The list leaves out the state without moments, which lies at +3042."]}}